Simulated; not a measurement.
{"formula": "Ca3TlN", "space_group": "Pm-3m", "property": "orbital make-up of the electronic states", "method": {"name": "r²SCAN, with Löwdin's projections of the states", "program": "our DFT code", "known_error": "In our tests on 61 crystals, our DFT code and VASP agreed within 0.05 eV on a centre and 1 point on a share nine times in ten, but another choice of orbitals often changes a share by 10 to 60% of itself, and typically moves a centre by 0.1 eV, or by 0.3 for an early metal's d and 0.7 for a metal's p."}, "notes": ["Our DFT code projects the states on free atoms' orbitals, made orthogonal by Löwdin's method, and our own script averages over energy, so counts and shares are approximate.", "The values leave out spin–orbit coupling."], "values": {"filled_shells": null, "shares_at_the_fermi_level_percent": null}, "structure": {"cell": {"a": 4.915}, "sites": [["Ca", "3c", 0, 0.5, 0.5], ["Tl", "1a", 0, 0, 0], ["N", "1b", 0.5, 0.5, 0.5]], "relaxed_in": "r²SCAN", "starting_structure": "a calculated one from the Materials Project"}, "ground_state": {"method": "r²SCAN", "program": "our DFT code", "energy_above_hull_meV_per_atom": 27, "magnetic_order": "none"}, "notes_on_the_results": {"notes": ["A run for this analysis departs from the ground state's: a moment differs by 0.24 μB. So one of the two isn't converged, or they are in different states. For that reason its figures, which follow, don't count as the crystal's values. Filled states per atom, of the shells that this analysis covers, with their centre, and in brackets their mean energies around the 10% and the 90% mark: Tl 6s, 1.7 electrons at −6.57 eV (−6.93 to −5.23); Tl 6p, 3.2 electrons at −0.91 eV (−2.36 to −0.16); N 2p, 4.9 electrons at −1.69 eV (−2.53 to −0.85). Energies are from the Fermi level, and states are counted down to −12 eV, or −17 for Tl 6s. A shell may have gaps between its marks, and a little weight in a distant band can pull either one far out.", "A run for this analysis departs from the ground state's: a moment differs by 0.24 μB. So one of the two isn't converged, or they are in different states. For that reason its figures, which follow, don't count as the crystal's values. States at the Fermi level, per eV and per atom of each element: Ca 3d 0.343, Tl 6s 0.015, Tl 6p 1.402 and N 2p 0.187. So the states there are 37% Ca 3d, 1% Tl 6s, 51% Tl 6p, 7% N 2p and 4% in other orbitals. The d shell of Ca is wide enough to take in part of its neighbours' states, so its share can be too high. All the states, of both spins, per eV and atom: 0.550 at the Fermi level. Below it they average 0.552 over 0.3 eV and 0.730 over 1.5 eV, and above it 0.670 and 0.268. Within 1.5 eV of the Fermi level, and averaged over about 0.1 eV, that density is highest (0.94) at −1.15 eV, and stays above half of that from −2.73 to +0.47 eV, which reaches beyond those 1.5 eV. It is lowest (0.013) at +1.30 eV."]}, "run_times": {"this_property": ["Our DFT code, r²SCAN single point with density of states, 4 runs (5 atoms, 14×14×14 k-mesh for the density of states, spin-polarised): from 23 s (7×7×7 k-mesh) to 42 s (11×11×11 k-mesh) on 4 vCPUs (AMD EPYC), summing to 2.1 min.", "Of these, the runs added for the analysis of the shells (methods run: r²SCAN) used 4.0 vCPU-minutes.", "Of these, the runs added for the analysis of the Fermi level (methods run: r²SCAN) used 4.4 vCPU-minutes.", "A calculation may also rest on runs that weren't added for it."]}}